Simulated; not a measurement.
{"formula": "KV10S16", "space_group": "P2/c", "property": "a calculation that gave no result", "of": {"calculation": "magnetocrystalline anisotropy", "settings": {"functional": "r2SCAN", "self-consistent": false}}, "method": {"name": "magnetocrystalline anisotropy, for the crystal as relaxed in r²SCAN", "program": "dft"}, "notes": ["The remaining notes are on the crystal's structure and ground state.", "A measured crystal that otherwise matches it is reported with a distortion to a lower symmetry, which the calculated one lacks.", "Without a U, r²SCAN can turn an insulating sulfide or selenide with moments into a metal, as r²SCAN did GaV₄S₈ in our tests, though most such metals had no gap in HSE06 either.", "r²SCAN can give a metal moments that are too large, or that the real one lacks, and can choose the wrong order.", "r²SCAN's large moments on V made several metals' volumes over 5% too large in our tests."], "caution": "The crystal's structure or ground state is in some doubt; see the notes after the results.", "structure": {"cell": {"a": 8.574, "b": 6.951, "c": 17.563, "beta": 104.21}, "sites": [["K", "2e", 0, 0.1251, 0.25], ["V", "2f", 0.5, 0.3761, 0.25], ["V", "2f", 0.5, 0.8739, 0.25], ["V", "4g", 0.1469, 0.1251, 0.037], ["V", "4g", 0.147, 0.3751, 0.5379], ["V", "4g", 0.4844, 0.1251, 0.4012], ["V", "4g", 0.4837, 0.3751, 0.9008], ["S", "4g", 0.0105, 0.1249, 0.5879], ["S", "4g", 0.0099, 0.3748, 0.0874], ["S", "4g", 0.3212, 0.1251, 0.8359], ["S", "4g", 0.321, 0.3751, 0.3358], ["S", "4g", 0.3339, 0.125, 0.1757], ["S", "4g", 0.3338, 0.375, 0.6757], ["S", "4g", 0.3422, 0.1253, 0.511], ["S", "4g", 0.3421, 0.3753, 0.011]], "relaxed_in": "r²SCAN", "starting_structure": "a measured one from the Crystallography Open Database"}, "ground_state": {"method": "r²SCAN", "program": "dft", "energy_above_hull_meV_per_atom": 6, "magnetic_order": "antiferromagnetic", "kind_of_order_is_decided_in_this_method": false}, "notes_on_the_results": {"notes": ["The anisotropy is not settled, since the spins' response to spin–orbit coupling comes out unstable. An unstable response may be the method's fault, or the calculated collinear order may be no minimum.", "The remaining notes are on the crystal's structure and ground state.", "Its volume ends 8% larger than in the measured structure from which it began, which is beyond the usual error.", "The crystal's relaxation began in space group P2 with 54 atoms in the primitive cell, and ended within 0.03 Å of the higher symmetry of space group P2/c.", "The magnetic order is undecided, since the lowest states are too close to rank with confidence.", "Against the structure on which the magnetic orders were first compared, the lowest one's relaxation strains the crystal by up to 1.7% and shifts atoms by up to 0.07 Å."]}, "run_times": {"this_calculation": ["r²SCAN single point with force-theorem magnetic anisotropy, stopped by an error, 2 runs (108 atoms, 30 k-points, spin-polarised): 23 to 67 min each on 16 vCPUs.", "r²SCAN single point with force-theorem magnetic anisotropy, stopped by an error (108 atoms, 30 k-points, spin-polarised): 1.9 h on 32 vCPUs (Intel Xeon).", "Together these used 86 vCPU-hours."]}}